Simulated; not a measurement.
{"material": "Bi(0001) on CaWO₄(001) (scheelite structure)", "family": "metal films on oxides and halides", "design": {"metal": "Bi(0001)", "substrate": "CaWO4(001)"}, "interface": "Bi(0001) on CaWO₄(001) (scheelite structure)", "metal_structure": "α-arsenic", "model": "A clean film on a clean face, at 0 K. It is strained to a common cell with at least six of its atoms to a layer, and never to a smaller one or a multiple of that, even where the two lattices match, so it usually meets the face at many different sites. The work of adhesion is the work to part them, or twice the metal's surface energy if that is less. The contact angle follows from it by the Young–Dupré equation.", "method": "r²SCAN+rVV10 with PAW at 450 eV, in the DFT code. The learned potential PET-MAD searched for the face's reconstruction and the film's placing, and DFT relaxed the lowest that it found, with the ceramic's lower half held and the film's outer layers rigid. There is no dipole correction. Each material's crystal and surface energy, and an insulator's band edges, were calculated once beforehand, and aren't among this design's timed runs.", "check_against_measurements": {"summary": "The work of adhesion was compared with published wetting, mostly read at second hand (Harding 1970, Ogino 1973, Li 1992, Gladkikh 2015, and others). Nearly all is of liquid drops, whose works were divided by 0.78, the median ratio of the liquids' measured tensions to the calculated surface energies. On 46 pairs, changes were 0.73 J/m² off, against 0.84 for predicting none, but changes of substrate alone were no better than predicting none, and Fe, Co and Ni on silica came out about 1 J/m² too low. So the least change is supported only for a change of metal. A single contact angle, fitted to all pairs, does better, at 0.60. Pairs that reacted in the laboratory were left out, though some are allowed here, such as Ti on MgO. The angle was not scored, and the height and the barrier are unchecked. Three pairs that were found later, on Y₂O₃ and BaTiO₃, were missed by 0.4 to 0.6 J/m², and leave those figures nearly as they are. Only 16 of the listed crystals were compared, so the rest are unchecked, as are films of Sb, Bi and compounds.", "properties": {"work of adhesion": {"bar": "missed, with an error in a change of 0.73 J/m² where at most 0.45 was allowed, and 73% of signs right where 80% were needed", "least_change_taken_as_resolved": "0.8 J/m²"}}, "failed": {"a work of adhesion's change between two substrates": "an error in a change of 0.68 J/m², against a bar of 0.45 and 0.60 for predicting no change"}}, "warnings": ["To fit the cell, the film is strained by over 7% in one direction, far more than a thick film would hold. The work to part is that strained film's, while the metal's surface energy, which sets the contact angle and caps the work of adhesion, is the unstrained one.", "There is no Hubbard U, and no spin unless the metal is a magnet, so electrons that pass to the oxide's cations are poorly described.", "There is no spin–orbit coupling, which weakens the bonds of metallic bismuth, and lowers the conduction edge of a compound of lead or bismuth."], "work_of_adhesion_J_per_m2": 0.29, "work_to_part_J_per_m2": 0.29, "work_to_part_before_sides_relax_J_per_m2": 0.3, "work_to_part_by_PET_MAD_J_per_m2": 0.13, "given_back_as_sides_relax_J_per_m2": {"film": 0.0, "ceramic": 0.0}, "contact_angle_degrees": 94, "metal_surface_energy_J_per_m2": 0.31, "ceramic_surface_energy_mean_of_both_faces_J_per_m2": 0.75, "first_layer_above_highest_ceramic_atom_angstrom": 2.58, "first_layer_to_nearest_ceramic_atom": {"Bi–O": {"least_angstrom": 3.13, "mean_angstrom": 3.29, "film_atoms": 6, "film_atoms_near_the_least": 6, "near_means_within_angstrom": 0.35}, "Bi–Ca": {"least_angstrom": 3.96, "mean_angstrom": 4.14, "film_atoms": 6, "film_atoms_near_the_least": 4, "near_means_within_angstrom": 0.35}, "Bi–W": {"least_angstrom": 4.06, "mean_angstrom": 4.22, "film_atoms": 6, "film_atoms_near_the_least": 5, "near_means_within_angstrom": 0.35}}, "in_the_top_angstrom_of_a_cell_of_the_bare_face": "2 O", "area_angstrom2": 108.8, "film_principal_strains": [0.088, -0.0578], "angle_as_laid_between_film_shortest_in_plane_bond_and_face_shortest_repeat_degrees": 11.3, "k_mesh": [4, 2, 1], "electron_barrier_with_HSE06_edges_eV": 1.34, "ceramic_HSE06_gap_on_its_mesh_eV": 5.69, "barrier_range_over_the_middle_atoms_eV": 0.16, "barrier_definition": "The bulk's HSE06 conduction edge, lined up on the electrostatic potential at the slab's middle atoms, less the slab's r²SCAN+rVV10 Fermi level. The range is the span of those atoms' line-ups. That span is between single sites of a thin, relaxed slab, and isn't the mean's error. In 173 test designs the innermost atoms alone moved the mean by at most about 0.25 eV.", "bulk_HSE06_and_r2SCAN_edges_seconds_on_16_CPUs": 57, "crystals": ["CaWO₄ is indexed in I41/a, with a = 5.217 Å, c = 11.261 Å, as DFT relaxed it. It started from the Crystallography Open Database's entry 9009627, which PET-MAD relaxed first.", "Bi is indexed in R-3m, with a = 4.521 Å, c = 12.034 Å, as DFT relaxed it. It started from the Crystallography Open Database's entry 9009658, which PET-MAD relaxed first."], "structure_relaxed_by_PET_MAD": {"cell_angstrom": [[5.217, 5.217, 0.0], [-10.433, 10.433, 0.0], [0.0, 0.0, 33.96]], "elements": ["O", "O", "O", "O", "O", "O", "O", "O", "Ca", "Ca", "Ca", "Ca", "W", "W", "W", "W", "O", "O", "O", "O", "O", "O", "O", "O", "O", "O", "O", "O", "O", "O", "O", "O", "Ca", "Ca", "Ca", "Ca", "W", "W", "W", "W", "O", "O", "O", "O", "O", "O", "O", "O", "O", "O", "O", "O", "O", "O", "O", "O", "Ca", "Ca", "Ca", "Ca", "W", "W", "W", "W", "O", "O", "O", "O", "O", "O", "O", "O", "O", "O", "O", "O", "O", "O", "O", "O", "Ca", "Ca", "Ca", "Ca", "W", "W", "W", "W", "O", "O", "O", "O", "O", "O", "O", "O", "Bi", "Bi", "Bi", "Bi", "Bi", "Bi", "Bi", "Bi", "Bi", "Bi", "Bi", "Bi", "Bi", "Bi", "Bi", "Bi", "Bi", "Bi", "Bi", "Bi", "Bi", "Bi", "Bi", "Bi", "Bi", "Bi", "Bi", "Bi", "Bi", "Bi", "Bi", "Bi", "Bi", "Bi", "Bi", "Bi"], "positions_angstrom": [[-1.148, 6.101, 5.5], [-1.148, 11.318, 5.5], [-6.364, 11.318, 5.5], [4.069, 6.101, 5.5], [-4.063, 9.557, 5.501], [-9.28, 9.557, 5.501], [1.153, 4.341, 5.501], [-4.063, 4.341, 5.501], [-2.606, 7.829, 6.505], [-7.823, 7.829, 6.505], [2.61, 2.612, 6.505], [-2.606, 2.612, 6.505], [-5.214, 5.221, 6.503], [-5.214, 10.437, 6.503], [0.002, 0.004, 6.503], [0.002, 5.221, 6.503], [-0.913, 9.147, 7.402], [-6.129, 9.147, 7.402], [-6.129, 14.364, 7.402], [-0.913, 3.931, 7.402], [-4.301, 6.512, 7.402], [-4.301, 11.728, 7.402], [0.915, 1.295, 7.402], [0.915, 6.512, 7.402], [-1.743, 6.466, 8.287], [-1.743, 11.683, 8.287], [-6.96, 11.683, 8.287], [3.473, 6.466, 8.287], [-3.472, 9.191, 8.285], [-8.688, 9.191, 8.285], [1.745, 3.975, 8.285], [-3.472, 3.975, 8.285], [-5.215, 7.827, 9.237], [-5.215, 13.044, 9.237], [0.001, 2.611, 9.237], [0.001, 7.827, 9.237], [-2.607, 5.219, 9.245], [-2.607, 10.436, 9.245], [-7.823, 10.436, 9.245], [2.61, 5.219, 9.245], [-1.349, 9.62, 10.221], [-6.566, 9.62, 10.221], [3.867, 4.403, 10.221], [-1.349, 4.403, 10.221], [-3.867, 6.03, 10.221], [-3.867, 11.247, 10.221], [-9.084, 11.247, 10.221], [1.349, 6.03, 10.221], [-3.869, 8.634, 11.157], [-3.866, 13.853, 11.161], [1.349, 3.421, 11.16], [1.346, 8.634, 11.156], [-1.351, 7.01, 11.16], [-6.568, 7.013, 11.161], [-6.565, 12.232, 11.157], [-1.347, 1.796, 11.155], [-5.218, 5.212, 12.099], [-5.215, 10.432, 12.096], [0.005, 0.003, 12.1], [0.002, 5.215, 12.103], [-2.612, 7.821, 12.12], [-7.824, 7.827, 12.124], [2.613, 2.614, 12.121], [-2.608, 2.607, 12.115], [-3.461, 6.567, 13.085], [-3.46, 11.79, 13.087], [-8.668, 11.795, 13.087], [1.765, 6.572, 13.084], [-1.757, 9.072, 13.082], [-6.968, 9.079, 13.085], [3.466, 3.866, 13.084], [-1.758, 3.859, 13.08], [-4.325, 9.113, 14.015], [-4.313, 14.342, 14.024], [0.891, 3.914, 14.03], [0.876, 9.12, 14.024], [-0.884, 6.517, 14.03], [-6.109, 6.522, 14.022], [-6.095, 11.748, 14.018], [-0.869, 1.307, 14.024], [-2.613, 5.198, 14.854], [-2.611, 10.419, 14.848], [-7.813, 10.444, 14.856], [2.621, 5.224, 14.861], [-5.212, 7.815, 14.913], [-5.204, 13.042, 14.913], [0.01, 2.608, 14.921], [-0.004, 7.82, 14.924], [-4.043, 6.937, 15.912], [-4.036, 12.165, 15.916], [1.189, 1.748, 15.925], [1.178, 6.959, 15.922], [-1.184, 8.684, 15.923], [-6.376, 8.695, 15.916], [-6.371, 13.918, 15.914], [-1.172, 3.471, 15.916], [-6.093, 16.473, 18.654], [-1.726, 17.305, 18.674], [-9.498, 19.961, 18.647], [-5.202, 20.802, 18.661], [-13.044, 23.411, 18.708], [-8.665, 24.334, 18.678], [-7.006, 18.989, 20.237], [-2.678, 19.848, 20.212], [-10.462, 22.48, 20.216], [-6.11, 23.361, 20.192], [-3.578, 15.518, 20.237], [-9.648, 26.821, 20.278], [-4.688, 17.846, 22.836], [-5.557, 13.498, 22.836], [-8.166, 21.323, 22.836], [-9.035, 16.976, 22.836], [-11.643, 24.801, 22.836], [-12.513, 20.454, 22.836], [-6.427, 16.107, 24.449], [-2.08, 16.976, 24.449], [-9.904, 19.584, 24.449], [-5.557, 20.454, 24.449], [-13.382, 23.062, 24.449], [-9.035, 23.932, 24.449], [-7.296, 18.715, 26.847], [-2.949, 19.584, 26.847], [-10.774, 22.193, 26.847], [-6.427, 23.062, 26.847], [-3.818, 15.237, 26.847], [-9.904, 26.54, 26.847], [-4.688, 17.846, 28.46], [-5.557, 13.498, 28.46], [-8.166, 21.323, 28.46], [-9.035, 16.976, 28.46], [-11.643, 24.801, 28.46], [-12.513, 20.454, 28.46]]}, "structure_relaxed_by_DFT": {"cell_angstrom": [[5.217, 5.217, 0.0], [-10.433, 10.433, 0.0], [0.0, 0.0, 33.96]], "elements": ["O", "O", "O", "O", "O", "O", "O", "O", "Ca", "Ca", "Ca", "Ca", "W", "W", "W", "W", "O", "O", "O", "O", "O", "O", "O", "O", "O", "O", "O", "O", "O", "O", "O", "O", "Ca", "Ca", "Ca", "Ca", "W", "W", "W", "W", "O", "O", "O", "O", "O", "O", "O", "O", "O", "O", "O", "O", "O", "O", "O", "O", "Ca", "Ca", "Ca", "Ca", "W", "W", "W", "W", "O", "O", "O", "O", "O", "O", "O", "O", "O", "O", "O", "O", "O", "O", "O", "O", "Ca", "Ca", "Ca", "Ca", "W", "W", "W", "W", "O", "O", "O", "O", "O", "O", "O", "O", "Bi", "Bi", "Bi", "Bi", "Bi", "Bi", "Bi", "Bi", "Bi", "Bi", "Bi", "Bi", "Bi", "Bi", "Bi", "Bi", "Bi", "Bi", "Bi", "Bi", "Bi", "Bi", "Bi", "Bi", "Bi", "Bi", "Bi", "Bi", "Bi", "Bi", "Bi", "Bi", "Bi", "Bi", "Bi", "Bi"], "positions_angstrom": [[-1.148, 6.101, 5.5], [-1.148, 11.318, 5.5], [-6.364, 11.318, 5.5], [4.069, 6.101, 5.5], [-4.063, 9.557, 5.501], [-9.28, 9.557, 5.501], [1.153, 4.341, 5.501], [-4.063, 4.341, 5.501], [-2.606, 7.829, 6.505], [-7.823, 7.829, 6.505], [2.61, 2.612, 6.505], [-2.606, 2.612, 6.505], [-5.214, 5.221, 6.503], [-5.214, 10.437, 6.503], [0.002, 0.004, 6.503], [0.002, 5.221, 6.503], [-0.913, 9.147, 7.402], [-6.129, 9.147, 7.402], [-6.129, 14.364, 7.402], [-0.913, 3.931, 7.402], [-4.301, 6.512, 7.402], [-4.301, 11.728, 7.402], [0.915, 1.295, 7.402], [0.915, 6.512, 7.402], [-1.743, 6.466, 8.287], [-1.743, 11.683, 8.287], [-6.96, 11.683, 8.287], [3.473, 6.466, 8.287], [-3.472, 9.191, 8.285], [-8.688, 9.191, 8.285], [1.745, 3.975, 8.285], [-3.472, 3.975, 8.285], [-5.215, 7.827, 9.237], [-5.215, 13.044, 9.237], [0.001, 2.611, 9.237], [0.001, 7.827, 9.237], [-2.607, 5.219, 9.245], [-2.607, 10.436, 9.245], [-7.823, 10.436, 9.245], [2.61, 5.219, 9.245], [-1.349, 9.62, 10.221], [-6.566, 9.62, 10.221], [3.867, 4.403, 10.221], [-1.349, 4.403, 10.221], [-3.867, 6.03, 10.221], [-3.867, 11.247, 10.221], [-9.084, 11.247, 10.221], [1.349, 6.03, 10.221], [-3.846, 8.642, 11.103], [-3.841, 13.86, 11.112], [1.376, 3.427, 11.118], [1.368, 8.641, 11.105], [-1.38, 7.002, 11.11], [-6.596, 7.005, 11.111], [-6.594, 12.221, 11.104], [-1.376, 1.786, 11.101], [-5.224, 5.209, 12.071], [-5.222, 10.43, 12.066], [-0.0, 0.002, 12.072], [-0.002, 5.213, 12.08], [-2.619, 7.817, 12.102], [-7.829, 7.822, 12.11], [2.612, 2.606, 12.109], [-2.613, 2.602, 12.096], [-3.503, 6.568, 13.047], [-3.505, 11.79, 13.048], [-8.716, 11.799, 13.055], [1.725, 6.576, 13.05], [-1.731, 9.062, 13.047], [-6.939, 9.067, 13.055], [3.494, 3.856, 13.055], [-1.734, 3.849, 13.044], [-4.289, 9.091, 13.892], [-4.279, 14.325, 13.908], [0.916, 3.902, 13.926], [0.905, 9.108, 13.906], [-0.932, 6.528, 13.916], [-6.167, 6.534, 13.908], [-6.163, 11.767, 13.886], [-0.916, 1.311, 13.899], [-2.622, 5.191, 14.837], [-2.628, 10.416, 14.83], [-7.82, 10.444, 14.843], [2.608, 5.233, 14.851], [-5.22, 7.812, 14.788], [-5.231, 13.047, 14.782], [-0.002, 2.599, 14.8], [-0.018, 7.824, 14.803], [-4.088, 6.912, 15.799], [-4.106, 12.143, 15.799], [1.147, 1.736, 15.826], [1.132, 6.962, 15.825], [-1.175, 8.696, 15.812], [-6.339, 8.71, 15.816], [-6.354, 13.942, 15.806], [-1.171, 3.455, 15.806], [-6.159, 16.428, 18.363], [-1.747, 17.226, 18.395], [-9.528, 19.927, 18.389], [-5.276, 20.762, 18.398], [-13.083, 23.316, 18.466], [-8.723, 24.324, 18.43], [-7.059, 18.932, 20.0], [-2.722, 19.788, 19.932], [-10.493, 22.432, 19.988], [-6.165, 23.336, 19.946], [-3.632, 15.466, 19.957], [-9.708, 26.77, 20.076], [-4.643, 17.893, 22.439], [-5.513, 13.546, 22.439], [-8.121, 21.37, 22.439], [-8.99, 17.023, 22.439], [-11.599, 24.848, 22.439], [-12.468, 20.501, 22.439], [-6.382, 16.154, 24.051], [-2.035, 17.023, 24.051], [-9.86, 19.632, 24.051], [-5.513, 20.501, 24.051], [-13.337, 23.109, 24.051], [-8.99, 23.979, 24.051], [-7.252, 18.762, 26.45], [-2.904, 19.632, 26.45], [-10.729, 22.24, 26.45], [-6.382, 23.109, 26.45], [-3.774, 15.284, 26.45], [-9.86, 26.587, 26.45], [-4.643, 17.893, 28.063], [-5.513, 13.546, 28.063], [-8.121, 21.37, 28.063], [-8.99, 17.023, 28.063], [-11.599, 24.848, 28.063], [-12.468, 20.501, 28.063]]}, "run_times": ["search of a film's placings with PET-MAD (132 atoms): 108 s on 16 vCPUs (AMD EPYC).", "r²SCAN+rVV10 relaxation of a slab, 5 runs (36 to 132 atoms): 32 to 2,152 s each on 16 vCPUs (AMD EPYC, Intel Xeon).", "r²SCAN+rVV10 levels of a slab (132 atoms): 160 s on 16 vCPUs (AMD EPYC)."]}